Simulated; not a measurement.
{"layers_of": "Cp", "formula": "C5H5", "series": "Only the coverage changes.", "abbreviations": {"Cp": "cyclopentadienyl, C5H5"}, "face": "Ir(111)", "about": "Part of a network of reactions for the thermal atomic layer deposition of Ir on itself. The slab was cut from the crystal at rev-vdW-DF2's lattice (a = 3.859 Å), and is 11.1 Å thick, with its lowest 67% of atoms held. In rev-vdW-DF2's tests of this slab with Cl, CO and an adatom, a finer k-mesh than the energies' moved an energy of adsorption by up to 0.02 eV (1.0%), a wider cell (where the site was the same) by 0.05 eV (2.3%), and more held layers by 0.06 eV (2.9%), where the percentages are of those energies' mean size.", "method": "Plane-wave PAW DFT in our DFT code. rev-vdW-DF2 made the structures and vibrations, from starts that learned potentials proposed, and r²SCAN+rVV10, optB88-vdW and RPBE are single points on those structures. optB88-vdW is close kin to rev-vdW-DF2, so their agreement shows little. RPBE has no dispersion, so it binds large fragments too weakly, to the slab and to each other. A star marks what is adsorbed. Energies are electronic, with no zero-point energy unless they say so. PET-MAD ran with D3 dispersion. The slab is Ir96, with its lowest 64 atoms held, in a cell of 1.03 nm² by 27.5 Å, with a dipole correction. Its k-mesh is 2×2 shifted for structures and 3×3 shifted for energies, which are extrapolated from a Gaussian smearing of 0.2 eV. Each energy had a search for lower electronic states. rev-vdW-DF2's also tested for a magnet, and the other methods have spin only where it found one. Each layer is the lowest that was found with every copy whole and touching the slab, and with no atom of the slab over about 1.8 Å from its site. It has to repeat with the cell, so an order that doesn't fit is missed. Copies may not come within bonding distance, of about 1.25 single bonds, except by metal, Si or B atoms, or as bare P. Nothing here tests a layer against breaking up, or against a compound of the film. The cell holds only a few copies, and some counts can't pack evenly in it. So where the binding jumps, and by how much, depends on the cell as well as on the ligand. ", "known_errors": ["Against 9 binding energies of H, O and small molecules on Ru, Rh and Ir, derived from measurements, the mean absolute error was 0.33 eV (29% of the mean size) in rev-vdW-DF2, 0.49 (43%) in r²SCAN+rVV10, 0.33 (29%) in optB88-vdW and 0.29 (25%) in RPBE. In rev-vdW-DF2, all of them were too strong. RPBE's error is mostly that of NH₃ and two alkanes, which it binds too weakly or not at all. In rev-vdW-DF2, 7 differences between them of over 0.2 eV (0.61 on average) were 25% off, and 100% had the right sign. So rev-vdW-DF2 missed our pass mark (0.2 eV and 25%, with differences under 50% off and 85% right in sign). Trends between faces are barely tested. No measured case had a halogen, a precursor or a large ligand, or was on Mo or a compound.", "Against the 7 densest layers seen in vacuum on Ru and Rh, the mean absolute error was 0.10 of a layer (17% of the mean size) in rev-vdW-DF2, 0.14 (23%) in r²SCAN+rVV10, 0.10 (17%) in optB88-vdW and 0.08 (14%) in RPBE. Ours end where one more molecule binds by under 30 kT, partly at assumed temperatures, and Cl's and Br's were 56% and 31% too dense in rev-vdW-DF2, though slow sticking may limit the measured ones. Against 2 measured falls of binding with coverage on Ru, the mean absolute error was 0.18 eV (41% of the mean size) in rev-vdW-DF2, 0.15 (34%) in r²SCAN+rVV10, 0.18 (40%) in optB88-vdW and 0.07 (16%) in RPBE. So rev-vdW-DF2 met our pass mark (20% in the layers, and 0.2 eV and 50% in the falls). No measured case was of a large ligand, or on Mo or a compound.", "For 42 random fragments and faces, a search twice as long from another seed differed by 0.010 eV a copy on average over 216 counts (4% of their mean change with coverage), and 0.24 at worst, where no atom of the slab had moved by over 0.8 Å. Where one had, it was 0.037 eV a copy on average over 69 counts (11% of their mean change with coverage), and 0.23 at worst.", "In 54 random cases with no spin in the narrower cells, VASP's r²SCAN+rVV10 gave the changes in a copy's mean energy with coverage within 0.011 eV of this program's on average (2.4% of their mean size), and 0.05 eV at worst."], "search": "At each count the learned potential PET-MAD began 64 to 96 relaxations, of ordered and random arrangements and of changes to the lowest. Another learned potential also ranked the lowest, with short anneals. DFT relaxed up to 4 of each count, and a lower one may exist.", "reaction": "5 CH4(g) → (Cp)* + 7.5 H2(g)", "how_to_read": "A further copy's energy is the mean for those added since the row before. Structures have z from the clean slab's highest atom, and leave out H. Distances between copies leave out H.", "clean_face_in_rev-vdW-DF2": {"sides_Å": [[10.91, 0.0], [-5.46, 9.45]], "repeats_of_its_smallest_cell": 16, "work_function_eV": 5.75, "highest_atoms_Å": "Ir 0.00 0.00 -2.18; Ir -1.36 2.36 -2.18; Ir -2.72 4.72 -2.18; Ir -4.09 7.09 -2.18; Ir 2.73 0.00 -2.18; Ir 1.37 2.36 -2.18; Ir 0.00 4.72 -2.18; Ir -1.36 7.09 -2.18; Ir 5.46 0.00 -2.18; Ir 4.10 2.36 -2.18; Ir 2.73 4.72 -2.18; Ir 1.37 7.09 -2.18; Ir 8.19 0.00 -2.18; Ir 6.83 2.36 -2.18; Ir 5.46 4.72 -2.18; Ir 4.10 7.09 -2.18; Ir 0.01 1.57 0.00; Ir -1.35 3.93 0.00; Ir -2.72 6.29 0.00; Ir -4.08 8.66 0.00; Ir 2.74 1.57 0.00; Ir 1.38 3.93 0.00; Ir 0.01 6.29 0.00; Ir -1.35 8.66 0.00; Ir 5.47 1.57 0.00; Ir 4.11 3.93 0.00; Ir 2.74 6.29 0.00; Ir 1.38 8.66 0.00; Ir 8.20 1.57 0.00; Ir 6.83 3.93 0.00; Ir 5.47 6.29 0.00; Ir 4.11 8.66 0.00"}, "layers": [{"copies": 1, "per_nm²": 1.0, "each_further_copy_eV": {"rev-vdW-DF2": 3.68, "r²SCAN+rVV10": 4.07, "optB88-vdW": 3.82, "RPBE": 5.64, "range": "1.96 eV, 46% of their mean size (0.39 eV without RPBE)", "signs": "agree"}, "in_rev-vdW-DF2": {"copies_by_their_bonds": {"C to 1 Ir (×5)": 1}, "bonds_to_the_slab_Å": {"C–Ir": "2.14 to 2.22"}, "mean_bader_charge_e": -0.07, "work_function_eV": 4.67, "largest_move_of_a_slab_atom_Å": 0.18, "structure_Å": "C 4.60 1.86 2.18; C 3.23 1.28 2.10; C 3.42 -0.19 2.18; C 4.83 -0.50 2.22; C 5.57 0.80 2.22"}}, {"copies": 2, "per_nm²": 1.9, "each_further_copy_eV": {"rev-vdW-DF2": 3.99, "r²SCAN+rVV10": 4.42, "optB88-vdW": 4.09, "RPBE": 6.02, "range": "2.03 eV, 44% of their mean size (0.43 eV without RPBE)", "signs": "agree"}, "mean_of_all_copies_eV": {"rev-vdW-DF2": 3.83, "r²SCAN+rVV10": 4.25, "optB88-vdW": 3.96, "RPBE": 5.83}, "in_rev-vdW-DF2": {"copies_by_their_bonds": {"C to 1 Ir (×5)": 2}, "bonds_to_the_slab_Å": {"C–Ir": "2.13 to 2.21"}, "to_the_nearest_other_copy_Å": "3.80", "mean_bader_charge_e": -0.19, "work_function_eV": 4.02, "largest_move_of_a_slab_atom_Å": 0.2, "structure_Å": "C 6.14 3.33 2.18; C 7.55 3.63 2.22; C 8.29 2.33 2.23; C 7.32 1.27 2.18; C 5.94 1.84 2.10; C 2.27 6.01 2.09; C 0.90 6.58 2.18; C -0.07 5.52 2.22; C 0.67 4.23 2.22; C 2.07 4.53 2.17"}}, {"copies": 3, "per_nm²": 2.9, "each_further_copy_eV": {"rev-vdW-DF2": 4.38, "r²SCAN+rVV10": 4.84, "optB88-vdW": 4.51, "RPBE": 6.65, "range": "2.27 eV, 45% of their mean size (0.46 eV without RPBE)", "signs": "agree"}, "mean_of_all_copies_eV": {"rev-vdW-DF2": 4.01, "r²SCAN+rVV10": 4.45, "optB88-vdW": 4.14, "RPBE": 6.1}, "in_rev-vdW-DF2": {"copies_by_their_bonds": {"C to 1 Ir (×5)": 3}, "bonds_to_the_slab_Å": {"C–Ir": "2.09 to 2.24"}, "to_the_nearest_other_copy_Å": "3.44 to 3.45", "mean_bader_charge_e": -0.27, "work_function_eV": 3.69, "largest_move_of_a_slab_atom_Å": 0.22, "structure_Å": "C 2.24 6.01 2.08; C 0.86 6.58 2.18; C -0.10 5.51 2.23; C 0.65 4.22 2.22; C 2.05 4.53 2.18; C 6.09 1.07 2.22; C 5.65 2.44 2.18; C 6.83 3.35 2.09; C 8.02 2.44 2.18; C 7.58 1.07 2.23; C 6.19 8.95 2.18; C 7.43 8.23 2.17; C 7.20 6.77 2.08; C 5.68 6.63 2.00; C 5.04 8.01 2.07"}}, {"copies": 4, "per_nm²": 3.9, "each_further_copy_eV": {"rev-vdW-DF2": 5.61, "r²SCAN+rVV10": 5.9, "optB88-vdW": 5.79, "RPBE": 8.53, "range": "2.92 eV, 45% of their mean size (0.29 eV without RPBE)", "signs": "agree"}, "mean_of_all_copies_eV": {"rev-vdW-DF2": 4.41, "r²SCAN+rVV10": 4.81, "optB88-vdW": 4.55, "RPBE": 6.71}, "in_rev-vdW-DF2": {"copies_by_their_bonds": {"C to 1 Ir (×5)": 4}, "bonds_to_the_slab_Å": {"C–Ir": "2.10 to 2.33"}, "to_the_nearest_other_copy_Å": "3.14", "mean_bader_charge_e": -0.31, "work_function_eV": 3.44, "largest_move_of_a_slab_atom_Å": 0.25, "structure_Å": "C 6.50 1.28 2.17; C 7.90 1.73 2.04; C 7.84 3.20 2.10; C 6.48 3.63 2.21; C 5.62 2.41 2.26; C -2.37 7.93 2.10; C -2.43 6.46 2.04; C -1.03 6.01 2.18; C -0.16 7.14 2.27; C -1.01 8.36 2.21; C 1.02 3.63 2.21; C 0.17 2.41 2.26; C 1.04 1.28 2.17; C 2.45 1.73 2.04; C 2.38 3.21 2.10; C 5.30 7.14 2.27; C 4.43 6.01 2.18; C 3.02 6.46 2.04; C 3.08 7.93 2.10; C 4.44 8.36 2.21"}}], "denser_layers": "With 5 copies PET-MAD's relaxations left no such layer: two copies came within bonding distance (28 starts); a copy rose out of contact with the slab (4 starts). DFT didn't try that count. So the last row is where the search ended, and a real layer may saturate before or after it.", "whether_the_methods_agree_on_further_copies": {"margin_eV": 0.05, "on_each_member's_sign": {"agree": 4, "disagree": 0}, "on_each_pair's_order": {"agree": 6, "disagree": 0}}, "run_times": ["a search for a fragment's layers with the learned potential PET-MAD (156 atoms): 1,850 s on 16 vCPUs (AMD EPYC).", "anneals by molecular dynamics, and relaxations with a learned potential, and not DFT, 4 runs (106 to 136 atoms): 97 to 109 s each on one shared H100.", "relaxations with a learned potential, and not DFT, 4 runs (106 to 136 atoms): 1 to 2 s each on one shared H100.", "rev-vdW-DF2 relaxation of a slab in our DFT code, 17 runs (96 to 136 atoms): 58 to 198 s each on 16 vCPUs (AMD EPYC).", "rev-vdW-DF2 single point on a slab in our DFT code, with a search for lower electronic states, 6 runs (96 to 136 atoms): 30 to 844 s each on 16 vCPUs (AMD EPYC).", "r²SCAN+rVV10 single point on a slab in our DFT code, with a search for lower electronic states, 5 runs (96 to 136 atoms): 206 to 438 s each on 16 vCPUs (AMD EPYC).", "optB88-vdW single point on a slab in our DFT code, with a search for lower electronic states, 5 runs (96 to 136 atoms): 52 to 123 s each on 16 vCPUs (AMD EPYC, Intel Xeon).", "RPBE single point on a slab in our DFT code, with a search for lower electronic states, 5 runs (96 to 136 atoms): 39 to 119 s each on 16 vCPUs (AMD EPYC)."]}